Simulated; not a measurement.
{"step": "Ta(C2H5)I4* → Ta(C2H4)I4* + H*", "face": "Al₃Ta(110)", "about": "Part of a network of reactions for the thermal atomic layer deposition of Al3Ta on itself. The slab was cut from the crystal at rev-vdW-DF2's lattice (a = 3.846, c = 8.550 Å), and is 8.1 Å thick, with its lowest 57% of atoms held and Al outermost. In rev-vdW-DF2 it had the lowest surface energy of 23 endings of 9 low-index faces that aren't polar, each in its smallest cell, at chemical potentials midway between those of the film's equilibria with its two neighbouring solids. In rev-vdW-DF2's tests of this slab with Cl, CO and an adatom, a finer k-mesh than the energies' moved an energy of adsorption by up to 0.01 eV (0.7%), a wider cell (where the site was the same) by 0.01 eV (0.6%), and more held layers by 0.04 eV (2.3%), where the percentages are of those energies' mean size.", "method": "Plane-wave PAW DFT in our DFT code. rev-vdW-DF2 made the structures and vibrations, from starts that learned potentials proposed, and r²SCAN+rVV10, optB88-vdW and RPBE are single points on those structures. optB88-vdW is close kin to rev-vdW-DF2, so their agreement shows little, and RPBE has no dispersion, so it binds large fragments too weakly. A star marks what is adsorbed. Each fragment is alone in its cell on a clean face, where a film that grows is crowded and rough. Energies are electronic, with no zero-point energy unless they say so. The slab is Al66Ta18, with its lowest 48 atoms held, in a cell of 1.40 nm² by 25 Å, with a dipole correction. Its k-mesh is 2×2 shifted for structures and 3×3 for energies, which are extrapolated from a Gaussian smearing of 0.2 eV. Each energy had a search for lower electronic states. rev-vdW-DF2's also tested for a magnet, and the other methods have spin only where it found one. Wavenumbers are with the slab held still, so by the reduced mass the stretch of a bond to one of its atoms is too low, by up to about half where that atom is much the lighter. Reactants and products are each at their lowest found, and apart, from runs that aren't among those timed here. Atoms count as bonded within 1.22 times the sum of their covalent radii plus 0.1 Å, and hollows of different stacking aren't told apart.", "search": "The learned potential PET-MAD began 18 scans and 40 guesses with the bonds half made, and refined the lowest, which it also tried at 24 other places. Another learned potential climbed from 32 copies of the lowest tops. DFT tried 2 of the lowest paths, and a lower one may exist. Moves between sites and conformers are taken to be faster than the step. One calculator jumped between all these structures, which is the likely cause of any warning on its trajectory's energy.", "known_errors": ["Against 15 barriers of small molecules on Ru, Rh, Ir and NiAl, derived from measurements (three are those of functionals that match molecular beams, one of them RPBE), the mean absolute error was 0.41 eV (46% of the mean size) in rev-vdW-DF2, 0.50 (55%) in r²SCAN+rVV10, 0.35 (39%) in optB88-vdW and 0.16 (18%) in RPBE. On average rev-vdW-DF2 put the 7 from the gas 0.56 eV (77%) too low, the 5 splittings on the surface 0.29 eV (31%) too low and the 3 recombinations 0.28 eV (22%) too high. In rev-vdW-DF2, 29 differences between them of over 0.2 eV (0.87 on average) were 58% off, and 86% had the right sign. So rev-vdW-DF2 missed our pass mark (0.2 eV and 25%, with differences under 50% off and 85% right in sign). RPBE met it. Trends between faces are barely tested. No measured case had a halogen, a precursor or a large ligand, or was on Mo or a silicide.", "In all 26 whole reactions that were checked against tabulated enthalpies (of metal halides, carbonyls and RuO₄), all four methods put the way from the gaseous precursor to the film too far uphill, by a mean 1.6 to 1.9 eV a molecule (47% to 57% of the mean size). Their spread doesn't show this error, and how it's shared among the steps is unknown.", "A random 162 steps were searched again on PET-MAD alone, about three times as hard and from another seed. In rev-vdW-DF2 its top was over 0.1 eV lower (about 14% of a typical barrier) in 24, and that much higher in 11. Only 10 of the lower ones were converged saddles that lead to the products, and those were at most 0.5 eV lower.", "As a test of the program alone, VASP made r²SCAN+rVV10 single points on the same structures for 1099 steps of smaller fragments without spin. Its barriers differed from our DFT code's by a mean 0.004 eV (0.6% of their mean size), and by at most 0.03."], "outcome": "The top is a saddle that was converged on DFT's forces, with a negative curvature along its mode. DFT relaxations from its two sides gave the structures before and after it. Those could stop at 0.05 eV/Å, so either may be a shelf and no true minimum.", "top_above_the_reactants_eV": {"rev-vdW-DF2": 1.37, "r²SCAN+rVV10": 1.37, "optB88-vdW": 1.44, "RPBE": 1.49, "range": "0.12 eV, 8% of their mean size (0.07 eV without RPBE)"}, "reaction_energy_eV": {"rev-vdW-DF2": 0.45, "r²SCAN+rVV10": 0.52, "optB88-vdW": 0.5, "RPBE": 0.6, "range": "0.15 eV, 29% of their mean size (0.07 eV without RPBE)", "signs": "agree"}, "rates": {"about": "By transition-state theory, at kT/h over the highest in free energy of the top and the two sides, with no tunnelling, diffusion or count of equivalent paths. Where two fragments meet, a constant is per site, and is to be multiplied by both coverages. The adsorbate's atoms vibrate harmonically on a rigid slab, with imaginary modes and those under 50 cm⁻¹ raised to that, which understates the entropy of what is loosely bound.", "°C": [200, 300, 400], "forward": {"rev-vdW-DF2_zero_point_change_to_the_top_eV": -0.17, "rev-vdW-DF2_prefactor_over_the_top_at_300_°C_per_s": "1.4e+12", "log10_rate_constant_per_s": {"rev-vdW-DF2": [-0.7, 1.6, 3.2], "r²SCAN+rVV10": [-0.7, 1.6, 3.2], "optB88-vdW": [-1.4, 1.0, 2.7], "RPBE": [-2.0, 0.5, 2.3], "range": [1.3, 1.1, 0.9], "range_without_RPBE": [0.7, 0.6, 0.5]}}, "backward": {"rev-vdW-DF2_zero_point_change_to_the_top_eV": -0.03, "rev-vdW-DF2_prefactor_over_the_top_at_300_°C_per_s": "1.0e+13", "log10_rate_constant_per_s": {"rev-vdW-DF2": [3.4, 5.2, 6.4], "r²SCAN+rVV10": [4.2, 5.8, 6.9], "optB88-vdW": [3.3, 5.0, 6.2], "RPBE": [3.8, 5.4, 6.6], "range": [0.9, 0.8, 0.7], "range_without_RPBE": [0.9, 0.8, 0.7]}}}, "in_rev-vdW-DF2": {"apart": {"Ta(C2H5)I4*": "Ta to 4 Al and 1 Ta; C to 1 Al; I to 2 Al; I to 1 Al (×2)", "Ta(C2H4)I4*": "Ta to 4 Al and 1 Ta; C to 1 Al (×2); I to 2 Al; I to 1 Al (×2)", "H*": "H to 2 Al"}, "along_the_path": {"before": {"eV_against_the_top_on_the_structures_mesh": -1.37, "parting_C5–H8_Å": 1.1, "bonded": "Ta to 4 Al and 1 Ta; C to 1 Al; I to 1 Al (×2); I to 2 Al"}, "top": {"eV_against_the_top_on_the_structures_mesh": 0.0, "parting_C5–H8_Å": 1.53, "bonded": "Ta to 5 Al and 1 Ta; C to 1 Al (×2); H to 1 Al; I to 1 Al (×2); I to 2 Al"}, "after": {"eV_against_the_top_on_the_structures_mesh": -1.13, "parting_C5–H8_Å": 2.38, "bonded": "Ta to 4 Al and 1 Ta; C to 1 Al (×2); H to 1 Al and 1 Ta; I to 1 Al (×2); I to 2 Al"}}, "at_the_top": {"bonds_to_the_slab_Å": {"Ta1–Al(s)": [2.75, 2.81, 3.35, 3.36, 3.41], "Ta1–Ta(s)": [2.9], "C2–Al(s)": [2.11], "C5–Al(s)": [2.23], "H8–Al(s)": [1.73], "I9–Al(s)": [2.69], "I10–Al(s)": [2.68, 3.18], "I11–Al(s)": [2.74]}, "own_bonds_Å": {"Ta1–C2": 2.43, "Ta1–H3": 2.21, "C2–C5": 1.52, "Ta1–I9": 2.91, "Ta1–I10": 2.98, "Ta1–I11": 2.96, "Ta1–I12": 3.23}, "bader_charge_e": -2.7, "bader_charges_e": {"Ta1": 0.86, "C2": -0.74, "C5": -0.41, "I9": -0.57, "I10": -0.6, "I11": -0.56, "I12": -0.5}, "work_function_eV": {"clean": 4.01, "with_it": 5.05}, "d_band_centre_of_the_bonded_atoms_when_clean_eV": 0.47, "largest_move_of_a_slab_atom_Å": 0.15, "wavenumbers_cm-1": "1390i 24 30 42 48 55 59 67 79 89 100 111 113 117 131 139 180 231 287 343 430 496 663 808 922 987 1017 1114 1190 1317 1351 1490 2632 2891 2903 2983", "structure_Å": "Ta1 0.00 0.00 1.61; C2 1.08 2.12 2.09; H3 0.88 1.48 2.99; H4 0.46 3.01 2.32; C5 2.56 2.47 2.07; H6 3.19 1.63 2.42; H7 2.83 3.35 2.68; H8 2.50 3.33 0.80; I9 -2.40 1.29 2.64; I10 -1.29 -2.51 2.58; I11 2.54 -1.19 2.53; I12 0.16 0.00 4.84; Ta(s) -0.72 -0.03 -1.20; Al(s) 2.02 0.02 -1.07; Al(s) -2.13 2.10 0.08; Al(s) 0.63 -2.25 0.06; Al(s) 0.59 2.18 0.04; Al(s) -2.16 -2.15 0.08; Al(s) 3.46 2.09 0.07; Al(s) 3.39 -2.14 0.10"}}, "notes_on_the_results": {"doubts": ["The minimum just after the top lies 0.25 eV below the products apart, so the way back from there is that much higher."]}, "run_times": ["a search for a fragment's poses with the learned potential PET-MAD (96 atoms): 723 s on 16 vCPUs (AMD EPYC).", "a search for a step's saddles with the learned potential PET-MAD (96 atoms): 1,809 s on 16 vCPUs (Intel Xeon).", "rev-vdW-DF2 search for a saddle and its ends in our DFT code, with the learned potential PET-MAD choosing the steps (96 atoms): 2,977 s on 16 vCPUs (Intel Xeon).", "rev-vdW-DF2 relaxation of a slab in our DFT code (84 atoms): 35 s on 16 vCPUs (AMD EPYC).", "rev-vdW-DF2 single point on a slab in our DFT code, with a search for lower electronic states, 3 runs (84 to 96 atoms): 18 to 369 s each on 16 vCPUs (AMD EPYC).", "r²SCAN+rVV10 single point on a slab in our DFT code, with a search for lower electronic states, 2 runs (84 to 96 atoms): 126 to 164 s each on 16 vCPUs (AMD EPYC).", "optB88-vdW single point on a slab in our DFT code, with a search for lower electronic states, 2 runs (84 to 96 atoms): 29 to 76 s each on 16 vCPUs (AMD EPYC).", "RPBE single point on a slab in our DFT code, with a search for lower electronic states, 2 runs (84 to 96 atoms): 28 to 50 s each on 16 vCPUs (AMD EPYC).", "searches for saddles and their ends with a learned potential, and not DFT (96 atoms): 29 s on one shared H100.", "rev-vdW-DF2 force constants of an adsorbate by finite differences in our DFT code, 2 runs (96 atoms): 1,359 to 1,698 s each on 16 vCPUs (Intel Xeon)."]}